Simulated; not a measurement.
{"formula": "Y2Ga2Al", "space_group": "P4/mbm", "property": "relaxed structure and formation energy", "method": {"name": "r²SCAN", "program": "dft", "known_error": "On alloys and other crystals with few anions or none in our tests, it missed measured formation enthalpies by 0.05 eV per atom and volumes by 1.5% on average. Its competing phases and elements may have used one too. Put on one zero, their energies agreed within 0.13 meV per atom in nine of ten, but about one magnetic run in fifty ended in another state."}, "notes": ["A learned potential took the relaxation's first steps, and DFT finished it. No distortion of lower symmetry was looked for, except any that an order of spins or orbitals brings, so the crystal may be unstable against one.", "The hull is built from a list of measured and predicted phases of these elements, in the same method. Most of those were relaxed by a learned potential and then loosely by DFT, which in a few left the potential's cell as it was.", "In our tests the cohesive energies of 22 transition metals missed by 0.4 eV per atom on average, and a compound carries its elements' errors in proportion.", "The states at the Fermi level are averaged over about 0.1 eV.", "The formation energy is relative to hcp Y (ferromagnetic in r²SCAN, unlike the real metal; the moments lower that metal by about 40 meV per Y atom), α-Ga and fcc Al.", "Our list of phases has no other structure of this formula, so none was compared."], "values": {"formation_energy_eV_per_atom": -0.71, "energy_above_hull_meV_per_atom": 2, "cohesive_energy_eV_per_atom": 4.21, "band_gap_eV": 0.0, "states_at_fermi_level_per_eV_per_atom": 0.54, "unenhanced_sommerfeld_coefficient_mJ_per_K2_per_mol_of_atoms": 1.27, "density_g_per_cm3": 5.26, "volume_Å3_per_atom": 21.73, "magnetic_order": "none", "dimensions_of_bonding": 3, "is_polar": false, "nearest_neighbours_Å": {"Ga–Ga": 2.55, "Ga–Al": 2.75, "Y–Ga": 2.96}, "neighbours": {"Y": "6 Ga (2 at 2.96 and 4 at 3.08 Å), 4 Al at 3.41 Å and 5 Y (1 at 3.44 and 4 at 3.66 Å)", "Ga": "1 Ga at 2.55 Å, 2 Al at 2.75 Å and 6 Y (2 at 2.96 and 4 at 3.08 Å)", "Al": "4 Ga at 2.75 Å and 8 Y at 3.41 Å [cuboctahedron]"}, "lowest_mixture_of_other_formulas": [{"formula": "YGa", "space_group": "Cmcm", "share_of_atoms": 0.4, "formation_energy_eV_per_atom": -0.764, "structure_is_from": "the Materials Project"}, {"formula": "YAl2", "space_group": "Fd-3m", "share_of_atoms": 0.3, "formation_energy_eV_per_atom": -0.581, "structure_is_from": "the Materials Project"}, {"formula": "YGa2", "space_group": "P6/mmm", "share_of_atoms": 0.3, "formation_energy_eV_per_atom": -0.773, "structure_is_from": "the Materials Project"}], "energy_above_that_mixture_meV_per_atom": 2}, "structure": {"cell": {"a": 6.999, "c": 4.435}, "sites": [["Y", "4g", 0.1737, 0.6737, 0], ["Ga", "4h", 0.3714, 0.8714, 0.5], ["Al", "2b", 0, 0, 0.5]], "relaxed_in": "r²SCAN", "before_relaxation": {"source": "a calculated one from the Alexandria database", "space_group": "P4/mbm", "cell": {"a": 7.014, "c": 4.468}, "sites": [["Y", "4g", 0.1733, 0.6733, 0], ["Ga", "4h", 0.3701, 0.8701, 0.5], ["Al", "2b", 0, 0, 0.5]]}}, "notes_on_the_results": {"notes": ["The relaxed crystal is itself among the listed phases, one from Alexandria.", "No lower state came from starting with parallel or opposed spins."]}, "run_times": {"relaxation_and_ground_state": ["The learned potential PET-MAD, first guess at the structure, which DFT may not use (10 atoms): 14 s on 4 vCPUs (Intel Xeon).", "r²SCAN single point, 10 runs: from 9 s (10 atoms, 144 k-points, light settings) to 35 s (10 atoms, 144 k-points, spin-polarised, light settings) on 4 vCPUs (AMD EPYC), summing to 3.2 min.", "r²SCAN single point (20 atoms, 72 k-points, spin-polarised, light settings): 13 s on 16 vCPUs (AMD EPYC).", "r²SCAN relaxation (10 atoms, 180 k-points, 5 steps): 9 s on 16 vCPUs (AMD EPYC).", "r²SCAN single point with band energies (10 atoms, 192 k-points, bands at 128 k-points): 8 s on 16 vCPUs (AMD EPYC).", "Together these used 22 vCPU-minutes."]}}